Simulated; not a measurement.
{"formula": "Ag2NiPO4", "space_group": "Pmn2_1", "property": "orbital make-up of the electronic states", "method": {"name": "r²SCAN+U (U = 2.4 eV on Ni), with Löwdin's projections of the states", "program": "our DFT code", "known_error": "In our tests on eleven compounds of Cr to Ni, VASP's U, which acts on other orbitals than our DFT code's, gave the d states 1 to 9 points more of the valence edge, in one made the lowest empty state another band's, and moved the d states' centre up by up to 0.4 eV and the anion's p down by up to 0.6 in the five where those were compared, while another choice of orbitals often changes a share by 10 to 60% of itself."}, "notes": ["Our DFT code projects the states on free atoms' orbitals, made orthogonal by Löwdin's method, and our own script averages over energy, so counts and shares are approximate.", "A shell's centre is the mean energy of the middle 80% of its filled states, over all its element's atoms, and its marks are the means around their 10% and 90% points. Its count includes its share of the bonds, so a formally empty shell has one too.", "What a shell has below the lowest energy that is counted, as in the 2s bands of N, O and F, is left out, so its count can be short.", "Energies are from the Fermi level, and states are counted down to −12 eV. A shell may have gaps between its marks, so its centre is a mean and needn't be a level. Weight in a distant band can pull a mark far out, and the centre too.", "The U lowers the filled states of the shell that it acts on and raises the empty ones, so these figures depend on its size.", "Densities of states are of both spins, and are converged to about 5%, except beside narrow peaks and in dips. Those at the Fermi level are averaged over about 0.1 eV, so beside a steep edge they take in its tail.", "The remaining notes are on the crystal's structure and ground state.", "r²SCAN+U can choose the wrong magnetic order, or give one to a crystal that really has none."], "caution": "Some of these results are doubtful; see the notes after them.", "structure": {"cell": {"a": 6.208, "b": 7.123, "c": 4.735}, "sites": [["Ag", "4b", 0.235, 0.1093, 0], ["Ni", "2a", 0, 0.6579, 0.0077], ["P", "2a", 0, 0.3966, 0.5307], ["O", "2a", 0, 0.4003, 0.8553], ["O", "2a", 0, 0.6007, 0.4193], ["O", "4b", 0.1998, 0.2867, 0.4289]], "relaxed_in": "r²SCAN+U (U = 2.4 eV on Ni)", "starting_structure": "a calculated one from the Alexandria database"}, "values": {"filled_shells": {"Ag 4d": {"electrons_per_atom": 9.9, "centre_eV": -3.74, "lower_mark_eV": -4.9, "upper_mark_eV": -2.7}, "Ni 3d": {"electrons_per_atom": 8.2, "centre_eV": -4.72, "lower_mark_eV": -7.3, "upper_mark_eV": -2.9}, "P 3p": {"electrons_per_atom": 1.0, "centre_eV": -7.49, "lower_mark_eV": -8.5, "upper_mark_eV": -4.1}, "O 2p": {"electrons_per_atom": 5.1, "centre_eV": -5.3, "lower_mark_eV": -8.7, "upper_mark_eV": -2.4}}, "states_at_the_fermi_level_per_eV_per_atom": 0.093, "mean_states_per_eV_per_atom_in_ranges_from_the_fermi_level": {"−1.5 to 0 eV": 0.08, "−0.3 to 0 eV": 0.094, "0 to 0.3 eV": 0.094, "0 to 1.5 eV": 0.15}, "shares_at_the_fermi_level_percent": {"O 2p": 16, "Ag 4d": 8, "Ni 3d": 4, "P 3p": 1, "the rest": 72}, "states_at_the_fermi_level_per_eV_per_atom_of_its_element": {"Ag 4d": 0.029, "Ni 3d": 0.027, "P 3p": 0.004, "O 2p": 0.029}}, "ground_state": {"method": "r²SCAN+U", "program": "our DFT code", "energy_above_hull_meV_per_atom": 183, "magnetic_order": "antiferromagnetic"}, "notes_on_the_results": {"notes": ["Within 1.5 eV of the Fermi level the density of states, per eV and atom and averaged over about 0.1 eV, is highest (0.50) at +1.45 eV. Within 1.5 eV of the Fermi level it is lowest (0.031) at the lower end of that range.", "The rest of the states lies in shells that aren't named, such as most elements' outer s, or in no orbital, as between the atoms. At the Fermi level it is so large that the named shells are a poor description. Most metals' empty p shells aren't projected on, so their neighbours' counts and shares take in part of that weight.", "The remaining notes are on the crystal's structure and ground state.", "The electrons with a U may settle in several states, and this is the lowest that a search found in this cell.", "The crystal comes out as a metal with its U, which suits insulators: a U favours moments, and an order of charges or orbitals that would open a gap can be missed."]}, "run_times": {"this_property": ["Our DFT code, r²SCAN+U single point with density of states (32 atoms, 6×6×6 k-mesh, 10×10×10 k-mesh for the density of states, spin-polarised): 18 min on 16 vCPUs (Intel Xeon)."]}}